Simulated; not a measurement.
{"formula": "K2(OH)Br", "space_group": "P2_1/m", "property": "Bader charges", "method": {"name": "r²SCAN, with Bader's analysis of the density", "program": "our DFT code", "known_error": "In our tests on over 100 crystals, our DFT code's and VASP's mean charges of an element differed by 0.01 e in the median, and by about 0.3 e at most, in perchlorates, where our DFT code's match a calculation with all the electrons."}, "notes": ["A Bader charge is not an oxidation state: in a salt it's usually smaller, and in an alloy it also counts how the atoms share the space.", "Our own script averages the atoms' charges, and gives any maximum of the density on a bond between two like atoms of a non-metal or metalloid to those atoms.", "The remaining notes are on the crystal's structure and ground state.", "The gap in r²SCAN is typically 20 to 30% too narrow, by our tests."], "values": {"mean_charges_e": {"K": 0.84, "O": -1.34, "H": 0.5, "Br": -0.83}, "mean_basin_volumes_Å3": {"K": 21.7, "O": 21.2, "H": 3.9, "Br": 46.0}}, "structure": {"cell": {"a": 6.71, "b": 4.248, "c": 8.47, "beta": 108.15}, "sites": [["K", "2e", 0.205, 0.25, 0.3818], ["K", "2e", 0.2098, 0.25, 0.966], ["O", "2e", 0.8135, 0.25, 0.8281], ["H", "2e", 0.6622, 0.25, 0.7887], ["Br", "2e", 0.6784, 0.25, 0.3]], "relaxed_in": "r²SCAN", "starting_structure": "a calculated one from the Materials Project"}, "ground_state": {"method": "r²SCAN", "program": "our DFT code", "energy_above_hull_meV_per_atom": 3, "magnetic_order": "none"}, "run_times": {"this_property": ["Our DFT code, r²SCAN single point with Bader charges (10 atoms, 180 k-points): 13 s on 4 vCPUs (AMD EPYC)."]}}